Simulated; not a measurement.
{"formula": "RbPrSeS", "space_group": "R3m", "property": "relaxed structure and formation energy", "method": {"name": "r²SCAN+rVV10", "program": "our DFT code"}, "notes": ["A learned potential took the relaxation's first steps, and DFT finished it. No distortion of lower symmetry was looked for, except any that an order of spins or orbitals brings, so the crystal may be unstable against one.", "The hull is built from a list of measured and predicted phases of these elements, in the same method. Most of those were relaxed by a learned potential and then loosely by DFT, which in a few left the potential's cell as it was.", "Our list of phases has no other structure of this formula, so none was compared.", "Pr is calculated as trivalent, with its 4f electrons held in the core, so their moment and levels are left out. Its PAW file is pslibrary's, regenerated with an added f projector that was set by agreement with VASP.", "Holding 4f in the core leaves false steps in formation energy from one lanthanide to the next. The energy above the hull mostly cancels these steps. A frozen 4f shell overstates the lanthanides' contraction. In our r²SCAN tests against measured cells, insulators' volumes were typically 2% too large with Pr or Nd and 1 to 2% too small with Dy to Tm, against 0.5% too large with Y, La or Lu.", "The gap in r²SCAN+rVV10 is usually too narrow, but the 4f levels that are left out, above all Pr's and Tb's, can really lie inside a wide gap, and make the real one narrower still."], "structure": {"cell": {"a": 4.297, "c": 23.344}, "sites": [["Rb", "3a", 0, 0, 0], ["Pr", "3a", 0, 0, 0.4949], ["Se", "3a", 0, 0, 0.2332], ["S", "3a", 0, 0, 0.7642]], "relaxed_in": "r²SCAN+rVV10", "before_relaxation": {"source": "a calculated one from the Open Quantum Materials Database", "space_group": "R3m", "cell": {"a": 4.33, "c": 23.619}, "sites": [["Rb", "3a", 0, 0, 0], ["Pr", "3a", 0, 0, 0.4955], ["Se", "3a", 0, 0, 0.2335], ["S", "3a", 0, 0, 0.7663]]}}, "values": {"formation_energy_eV_per_atom": -2.063, "energy_above_hull_meV_per_atom": 4, "band_gap_eV": 2.28, "gap_is_direct": false, "least_direct_gap_eV": 2.75, "density_g_per_cm3": 4.5, "volume_Å3_per_atom": 31.11, "magnetic_order_without_4f_moments": "none", "dimensions_of_bonding": 3, "is_polar": true, "nearest_neighbours_Å": {"Pr–S": 2.9, "Pr–Se": 2.99, "Rb–S": 3.37}, "neighbours": {"Rb": "3 S at 3.37 Å and 3 Se at 3.41 Å [RbS₃Se₃ octahedron, angles 78 to 101°]", "Pr": "3 S at 2.90 Å and 3 Se at 2.99 Å [PrS₃Se₃ octahedron, angles 86 to 96°]", "Se": "3 Pr at 2.99 Å and 3 Rb at 3.41 Å", "S": "3 Pr at 2.90 Å and 3 Rb at 3.37 Å"}, "lowest_mixture_of_other_formulas": [{"formula": "RbPrS2", "space_group": "R-3m", "share_of_atoms": 0.5, "formation_energy_eV_per_atom": -2.118, "structure_is_from": "the Materials Project"}, {"formula": "RbPrSe2", "space_group": "R-3m", "share_of_atoms": 0.5, "formation_energy_eV_per_atom": -2.016, "structure_is_from": "the Materials Project"}], "energy_above_that_mixture_meV_per_atom": 4}, "notes_on_the_results": {"notes": ["Through its 3 Se and 3 S, Pr shares edges with 6 Pr. That count leaves out Rb.", "The formation energy is relative to bcc Rb, double hcp Pr, trigonal Se and orthorhombic S₈.", "No moments survive from a start with parallel spins.", "The band gap is indirect, from Γ to the zone-boundary point k = (0, 0.5, 1). The least direct gap lies at the zone-boundary point k = (0, 0.5, 1). Here k is in the reciprocal axes of the conventional cell."], "on_the_method": {"known_error": "On compounds with a large volume per atom in our tests, it missed measured formation enthalpies by 0.06 eV per atom and volumes by 1.7% on average. Its competing phases and elements may have used any of our builds. Put on one zero, their energies agreed within 0.13 meV per atom in nine of ten, but about one magnetic run in fifty ended in another state."}}, "run_times": {"relaxation_and_ground_state": ["The learned potential PET-OMat, first guess at the structure, which DFT may not use (4 atoms): 13 s on 4 vCPUs (Intel Xeon).", "Our DFT code, r²SCAN+rVV10 single point, 2 runs (4 atoms): 15 s (392 k-points) and 16 s (81 k-points, spin-polarised) on 4 vCPUs (Intel Xeon).", "Our DFT code, r²SCAN+rVV10 relaxation (4 atoms, 81 k-points, 5 steps): 15 s on 4 vCPUs (Intel Xeon).", "Our DFT code, r²SCAN+rVV10 single point with band energies, 2 runs (4 atoms, 81 k-points): 12 s (bands at 8 k-points) and 18 s (bands at 68 k-points) on 4 vCPUs (Intel Xeon).", "Together these used 5.9 vCPU-minutes."]}}